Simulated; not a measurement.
{"formula": "La2PdPt4Ga3", "space_group": "P-4m2", "property": "optical response and colour of a metal", "method": {"name": "r²SCAN", "program": "dft", "known_error": "In our tests on 21 metals, its reflectance near 633 nm missed the measured one by 4 percentage points in the median, but by 19 to 28 in copper, TiN and AuAl₂, and in an earlier test by 38 in VN."}, "notes": ["The spectrum is that of independent particles, without local fields or spin–orbit coupling. The free electrons' damping isn't calculated, but taken as 0.1 eV. The transitions between bands are smeared by 0.1 eV, and their lifetimes, which would smooth peaks and dips, are left out.", "A reflectance is a flat surface's at normal incidence, and the colour is that of its mirror reflection in daylight. They and ε are means over polarisations. The film is free-standing and has that mean ε, and the sunlight is AM1.5G. The sphere is far smaller than the wavelength, and a value for a range is a mean over photon energy.", "r²SCAN misplaces the f levels of La, so the transitions from or to them are unreliable.", "The lowest plasmon is taken as the first energy at which ε₁ rises through zero with an ε₂ under 2, or under 5 if that zero is sharp. The strongest peak of energy loss can lie far higher. Over 8 eV ε₁ often grazes zero, so the plasmon can be many eV wide, and another zero could have counted. Its energy hasn't been tested against measurement."], "values": {"unscreened_plasma_energy_of_free_electrons_eV": 3.58, "least_unscreened_plasma_energy_over_polarisations_eV": 3.06, "polarisation_of_plasmon_and_onset": "across c", "lowest_plasmon_eV": 12.75, "interband_onset_eV": null, "reflectance_percent": {"450 nm": 47, "550 nm": 48, "633 nm": 56, "650 nm": 56}, "permittivity_at_633_nm": {"ε1": -3.9, "ε2": 17}, "interband_ε2": {"0.5 eV": 89, "0.75 eV": 61, "1 eV": 37, "1.25 eV": 33, "1.5 eV": 21, "2 eV": 16, "3 eV": 11, "5 eV": 8.4}, "plasmonic_quality_−ε1/ε2_at_633_nm": 0.23, "colour_CIELAB": {"L*": 76, "a*": 6, "b*": 3, "C*": 7}, "sunlight_absorbed_by_an_opaque_piece_percent": 41, "daylight_through_a_10_nm_film_percent": 33, "width_of_hyperbolic_range_eV": 0.0, "absorption_of_a_small_sphere_in_water_um2_per_um3": {"400 to 700 nm": 19, "700 to 1350 nm": 5.6}, "mean_interband_ε2_from_800_to_2500_nm": 45}, "structure": {"cell": {"a": 4.144, "c": 11.303}, "sites": [["La", "2g", 0, 0.5, 0.242], ["Pd", "1a", 0, 0, 0], ["Pt", "1c", 0.5, 0.5, 0.5], ["Pt", "1d", 0, 0, 0.5], ["Pt", "2g", 0, 0.5, 0.8477], ["Ga", "1b", 0.5, 0.5, 0], ["Ga", "2g", 0, 0.5, 0.6272]], "relaxed_in": "r²SCAN", "starting_structure": "a calculated one from the Alexandria database"}, "ground_state": {"method": "r²SCAN", "program": "dft", "energy_above_hull_meV_per_atom": 37, "magnetic_order": "none"}, "notes_on_the_results": {"notes": ["The free electrons' plasma energy is 3.58 eV (3.8 across c and 3.1 along c). The plasmon is given for light polarised across c, where the crystal conducts best. That polarisation's ε₁ first rises through zero at 3.58 eV, but with an ε₂ of 7.2 that is too damped to count as a plasmon. The lowest zero that is sharp, or has little loss, is the plasmon at 12.75 eV.", "Up to 8 eV, the mean ε₂ of the transitions between bands has a local peak of 11 at 4.3 eV. For light polarised across c, the ε₂ of the transitions between bands is already over 1 at 0.3 eV, the lowest energy that is looked at, so no onset is given. A clear window, in which it stays under 1 just above the plasmon, is looked for only where the plasmon lies under 5 eV.", "At 633 nm, depending on the polarisation, it reflects 57% across c and 53% along c, a contrast of 4 points.", "Between 0.5 and 5 eV, a small sphere of it in water absorbs with its most prominent peak at 3.50 eV, where its cross-section for each volume is 40 μm² per μm³ and ε is −0.85 + 7.5i for the polarisation that absorbs most. By 5 eV that cross-section has risen further, to 61. The sphere's plasmon needs ε₁ near −3.5 and a small ε₂.", "From 2.83 eV to 3.58 eV, ε₁ is negative for one polarisation and positive for another, and that is the widest of several such stretches. But to count as hyperbolic it has to be larger in size than ε₂ in both, and no such range is 0.05 eV wide. Within that stretch it comes nearest at 3.29 eV, where ε is −2.3 + 9.4i across c and 2.6 + 10i along c."]}, "run_times": {"this_property": ["r²SCAN single point with independent-particle optics (10 atoms, 324 k-points, 162-point k-mesh for the optics, 185 bands, k·p interpolation between the k-points): 3.0 min on 4 vCPUs (AMD EPYC)."]}}